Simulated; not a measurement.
{"formula": "ScCu2Zn5", "space_group": "Immm", "property": "plasma frequency and Fermi velocity", "method": {"name": "r²SCAN", "program": "The DFT code and BoltzTraP2 26.3.1", "known_error": "In our tests on 28 metals, its plasma frequencies missed the measured ones by 13% in the median and were mostly too high, most of all in the magnets Fe and FeSn, at 1.7 and 2.6 times the measured."}, "notes": ["BoltzTraP2 interpolated the bands from 744 irreducible k-points. The sums over the Fermi surface are at 300 K, without spin–orbit coupling. The plasma frequency is Drude's, unscreened. All electrons are taken to have one mean free path λ, which isn't calculated. Correlations that make electrons heavier are left out."], "structure": {"cell": {"a": 3.062, "b": 7.851, "c": 9.709}, "sites": [["Sc", "2a", 0, 0, 0], ["Cu", "4j", 0.5, 0, 0.2442], ["Zn", "2d", 0.5, 0, 0.5], ["Zn", "8l", 0, 0.2179, 0.3623]], "relaxed_in": "r²SCAN", "starting_structure": "a calculated one from the Alexandria database"}, "values": {"plasma_frequency_eV": 5.94, "rms_fermi_velocity_1e5_m_per_s": 7.43, "resistivity_times_mean_free_path_1e-16_ohm_m2": 11.2, "lowest_plasma_frequency_eV": 5.42, "highest_plasma_frequency_eV": 6.44, "resistivity_times_mean_free_path_along_best_axis_1e-16_ohm_m2": 10.2, "resistivity_times_mean_free_path_along_worst_axis_1e-16_ohm_m2": 12.6}, "ground_state": {"method": "r²SCAN", "program": "dft", "energy_above_hull_meV_per_atom": 61, "magnetic_order": "none"}, "notes_on_the_results": {"notes": ["The plasma frequency is 6.44 eV along a, 5.92 along c and 5.42 along b, with a root mean square of 5.94. On their own k-mesh, these sums have 0.36 states per eV and atom at the Fermi level.", "The resistivity times λ is 10.2 × 10⁻¹⁶ Ω m² along a, 11.0 along c and 12.6 along b, with a harmonic mean of 11.2."]}, "run_times": {"this_property": ["r²SCAN single point with band energies (8 atoms, 375 k-points, bands at 121 k-points): 18 s on 4 vCPUs (AMD EPYC).", "r²SCAN single point with band energies, 4 runs (8 atoms, 375 k-points): from 11 s (bands at 282 k-points) to 14 s (bands at 320 k-points) on 16 vCPUs (AMD EPYC), summing to 50 s.", "BoltzTraP2, band interpolation and Boltzmann transport, 3 runs (8 atoms, 6 bands): from 8 s (121 irreducible k-points) to 13 s (744 irreducible k-points) on 4 vCPUs (AMD EPYC), summing to 33 s.", "Together these used 17 vCPU-minutes."]}}